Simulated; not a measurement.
{"material": "amorphous Hf₀.₆Ta₀.₄O₂.₂ on 4H-SiC", "family": "amorphous insulators on GaN and silicon carbide", "design": {"channel": "4H-SiC", "host": "Hf", "guest": "Ta", "share": 0.4, "nitrogen": 0}, "what": "one periodic stack of amorphous Hf₀.₆Ta₀.₄O₂.₂ and 4H-SiC(0001), with two interfaces", "formula": "Hf18Ta12C120H24O78Si120", "method": "Quenched from the melt with the learned potential PET-MAD, and partly relaxed in r²SCAN with the channel's inner planes held. The barriers use this stack's line-up, HSE06 edges for the channel, and dielectric-dependent PBE0 edges for the vibrating glass. The channel is two mirrored halves, whose backs are capped with hydrogen and face each other across a gap.", "check_against_measurements": {"summary": "Barriers for holes were compared with 18 photoemission values from three groups, mostly of simple oxides on GaN. A change of insulator within one group's values was 0.63 eV off, against 1.03 eV for predicting no change, but among the metal oxides alone it was hardly better than predicting no change. Barriers for electrons failed the same check (1.6 eV off, no better than no change), and oxynitrides, the interface's own dipole and the other properties are unchecked.", "properties": {"barrier for holes": {"bar": "missed, with an error in a change of 0.63 eV, where 0.5 was allowed and predicting no change gives 1.03", "least_change_taken_as_resolved": "0.65 eV"}}, "failed": {"barrier for electrons": "an error in a change of 1.63 eV, against a bar of 0.50 and 1.60 for predicting no change"}}, "known_limit": "Against 12 measured cases on GaN and SiC, ten of this method's conduction edges were within about 0.8 eV, as often high as low. MgO's was about 3 eV too low, and that of an oxide of Al and Ti 1.5 eV too high. So a change in the barrier for electrons between insulators was no better than predicting none.", "caveats": ["By our own rule, a cell is partly crystallised if its cations' strongest Bragg peak is over half a perfect crystal's. Glassy ones have 0.15 to 0.4 of it, and some lie between.", "The hybrid's gaps of these glasses can miss those of real films by about 2 eV either way. Silica's is 9.9 eV against a measured 8.9 (Afanas'ev and Stesmans, 2000), and MgO's barriers on GaN are 2.3 eV for holes and 0.1 for electrons, against a measured 1.2 and 2.8 (Supardan and colleagues, 2019)."], "against_photoemission": "This very pair wasn't compared. In the check's HfO₂ on 4H-SiC, the insulator's conduction edge over the channel's valence edge is 0.23 eV above one group's measured value, and the barrier for holes is 0.57 eV above one group's measured value. This design may miss by another amount.", "quench_ps": 13.8, "partly_crystallised": false, "strongest_bragg_peak_of_the_cations": 0.209, "barriers_ev": {"electrons": 0.249, "holes": 2.524}, "r2scan_gap_at_one_k_point_ev": 2.229, "largest_force_left_ev_angstrom": 0.489, "structure_from_learned_potential": {"lattice_angstrom": [[9.228, 5.328, 0.0], [-9.228, 5.328, 0.0], [0.0, 0.0, 44.515]], "sites_fractional": [["Si", 0.0012, 0.5019, 0.6152], ["Si", 0.1653, 0.833, 0.6158], ["Si", 0.9979, 0.0052, 0.6173], ["Si", 0.1694, 0.335, 0.6163], ["Si", 0.3337, 0.6702, 0.6166], ["Si", 0.3291, 0.1649, 0.6182], ["Si", 0.5002, 0.5047, 0.6163], ["Si", 0.6687, 0.8387, 0.615], ["Si", 0.5014, 0.0043, 0.6145], ["Si", 0.6643, 0.3331, 0.6156], ["Si", 0.8304, 0.6648, 0.6162], ["Si", 0.8356, 0.1725, 0.6141], ["C", 0.1675, 0.6681, 0.6015], ["C", 0.3318, 0.0015, 0.602], ["C", 0.1661, 0.1665, 0.6021], ["C", 0.3343, 0.5038, 0.6022], ["C", 0.5004, 0.8354, 0.6017], ["C", 0.4969, 0.3342, 0.603], ["C", 0.6669, 0.67, 0.6017], ["C", 0.8335, 0.0034, 0.6014], ["C", 0.6679, 0.1706, 0.6006], ["C", 0.8323, 0.4998, 0.6017], ["C", 0.9974, 0.8354, 0.6034], ["C", 0.0035, 0.3369, 0.6012], ["Si", 0.1671, 0.6668, 0.5592], ["Si", 0.3327, 0.0005, 0.5594], ["Si", 0.1667, 0.1663, 0.5596], ["Si", 0.3334, 0.5006, 0.5595], ["Si", 0.4998, 0.8333, 0.5591], ["Si", 0.4988, 0.3331, 0.5598], ["Si", 0.6666, 0.6671, 0.5592], ["Si", 0.8336, 0.0005, 0.559], ["Si", 0.6669, 0.1677, 0.5587], ["Si", 0.833, 0.4998, 0.5592], ["Si", 0.9994, 0.8339, 0.5599], ["Si", 0.001, 0.3341, 0.559], ["C", 0.1667, 0.5, 0.545], ["C", 0.3333, 0.8333, 0.545], ["C", 0.1667, 1.0, 0.545], ["C", 0.3333, 0.3333, 0.545], ["C", 0.5, 0.6667, 0.545], ["C", 0.5, 0.1667, 0.545], ["C", 0.6667, 0.5, 0.545], ["C", 0.8333, 0.8333, 0.545], ["C", 0.6667, 1.0, 0.545], ["C", 0.8333, 0.3333, 0.545], ["C", 0.0, 0.6667, 0.545], ["C", 0.0, 0.1667, 0.545], ["Si", 0.1667, 0.5, 0.5025], ["Si", 0.3333, 0.8333, 0.5025], ["Si", 0.1667, 1.0, 0.5025], ["Si", 0.3333, 0.3333, 0.5025], ["Si", 0.5, 0.6667, 0.5025], ["Si", 0.5, 0.1667, 0.5025], ["Si", 0.6667, 0.5, 0.5025], ["Si", 0.8333, 0.8333, 0.5025], ["Si", 0.6667, 1.0, 0.5025], ["Si", 0.8333, 0.3333, 0.5025], ["Si", 0.0, 0.6667, 0.5025], ["Si", 0.0, 0.1667, 0.5025], ["C", 0.1667, 0.6667, 0.4883], ["C", 0.3333, 0.0, 0.4883], ["C", 0.1667, 0.1667, 0.4883], ["C", 0.3333, 0.5, 0.4883], ["C", 0.5, 0.8333, 0.4883], ["C", 0.5, 0.3333, 0.4883], ["C", 0.6667, 0.6667, 0.4883], ["C", 0.8333, 0.0, 0.4883], ["C", 0.6667, 0.1667, 0.4883], ["C", 0.8333, 0.5, 0.4883], ["C", 0.0, 0.8333, 0.4883], ["C", 0.0, 0.3333, 0.4883], ["Si", 0.1667, 0.6667, 0.4459], ["Si", 0.3333, 0.0, 0.4459], ["Si", 0.1667, 0.1667, 0.4459], ["Si", 0.3333, 0.5, 0.4459], ["Si", 0.5, 0.8333, 0.4459], ["Si", 0.5, 0.3333, 0.4459], ["Si", 0.6667, 0.6667, 0.4459], ["Si", 0.8333, 0.0, 0.4459], ["Si", 0.6667, 0.1667, 0.4459], ["Si", 0.8333, 0.5, 0.4459], ["Si", 0.0, 0.8333, 0.4459], ["Si", 0.0, 0.3333, 0.4459], ["C", 1.0, 0.5, 0.4319], ["C", 0.1667, 0.8333, 0.4319], ["C", 0.0, 0.0, 0.4319], ["C", 0.1667, 0.3333, 0.4319], ["C", 0.3333, 0.6667, 0.4319], ["C", 0.3333, 0.1667, 0.4319], ["C", 0.5, 0.5, 0.4319], ["C", 0.6667, 0.8333, 0.4319], ["C", 0.5, 1.0, 0.4319], ["C", 0.6667, 0.3333, 0.4319], ["C", 0.8333, 0.6667, 0.4319], ["C", 0.8333, 0.1667, 0.4319], ["Si", 1.0, 0.5, 0.3894], ["Si", 0.1667, 0.8333, 0.3894], ["Si", 0.0, 0.0, 0.3894], ["Si", 0.1667, 0.3333, 0.3894], ["Si", 0.3333, 0.6667, 0.3894], ["Si", 0.3333, 0.1667, 0.3894], ["Si", 0.5, 0.5, 0.3894], ["Si", 0.6667, 0.8333, 0.3894], ["Si", 0.5, 1.0, 0.3894], ["Si", 0.6667, 0.3333, 0.3894], ["Si", 0.8333, 0.6667, 0.3894], ["Si", 0.8333, 0.1667, 0.3894], ["C", 0.1667, 0.6667, 0.3752], ["C", 0.3333, 0.0, 0.3752], ["C", 0.1667, 0.1667, 0.3752], ["C", 0.3333, 0.5, 0.3752], ["C", 0.5, 0.8333, 0.3752], ["C", 0.5, 0.3333, 0.3752], ["C", 0.6667, 0.6667, 0.3752], ["C", 0.8333, 0.0, 0.3752], ["C", 0.6667, 0.1667, 0.3752], ["C", 0.8333, 0.5, 0.3752], ["C", 0.0, 0.8333, 0.3752], ["C", 0.0, 0.3333, 0.3752], ["H", 0.1667, 0.6667, 0.3512], ["H", 0.3333, 0.0, 0.3512], ["H", 0.1667, 0.1667, 0.3512], ["H", 0.3333, 0.5, 0.3512], ["H", 0.5, 0.8333, 0.3512], ["H", 0.5, 0.3333, 0.3512], ["H", 0.6667, 0.6667, 0.3512], ["H", 0.8333, 0.0, 0.3512], ["H", 0.6667, 0.1667, 0.3512], ["H", 0.8333, 0.5, 0.3512], ["H", 0.0, 0.8333, 0.3512], ["H", 0.0, 0.3333, 0.3512], ["Si", 0.0002, 0.4985, 0.0003], ["Si", 0.1676, 0.832, 0.9999], ["Si", 0.0025, 0.9985, 0.9989], ["Si", 0.1724, 0.326, 0.9965], ["Si", 0.3333, 0.6635, 0.9998], ["Si", 0.3382, 0.1682, 0.0024], ["Si", 0.5002, 0.5035, 0.9987], ["Si", 0.6656, 0.8318, 0.9991], ["Si", 0.4992, 0.0011, 0.9986], ["Si", 0.6694, 0.334, 0.001], ["Si", 0.8366, 0.6686, 1.0], ["Si", 0.8336, 0.1666, 0.0002], ["C", 0.1678, 0.6651, 0.0139], ["C", 0.3342, 0.9984, 0.0142], ["C", 0.1671, 0.1635, 0.0141], ["C", 0.3317, 0.4963, 0.0133], ["C", 0.5001, 0.8334, 0.013], ["C", 0.5041, 0.3385, 0.0142], ["C", 0.668, 0.6674, 0.0135], ["C", 0.8338, 0.9984, 0.0129], ["C", 0.6661, 0.1648, 0.0144], ["C", 0.8356, 0.5016, 0.0146], ["C", 0.0022, 0.834, 0.0143], ["C", 0.0051, 0.332, 0.0125], ["Si", 0.1668, 0.6662, 0.0564], ["Si", 0.3335, 0.9994, 0.0566], ["Si", 0.1661, 0.1662, 0.0564], ["Si", 0.3324, 0.4987, 0.0559], ["Si", 0.5002, 0.8336, 0.056], ["Si", 0.5011, 0.3351, 0.0565], ["Si", 0.6667, 0.6666, 0.0562], ["Si", 0.8333, 0.9994, 0.056], ["Si", 0.6662, 0.1659, 0.0565], ["Si", 0.8338, 0.5005, 0.0567], ["Si", 0.0005, 0.8338, 0.0565], ["Si", 0.0018, 0.3333, 0.0558], ["C", 0.1667, 0.5, 0.0706], ["C", 0.3333, 0.8333, 0.0706], ["C", 0.1667, 1.0, 0.0706], ["C", 0.3333, 0.3333, 0.0706], ["C", 0.5, 0.6667, 0.0706], ["C", 0.5, 0.1667, 0.0706], ["C", 0.6667, 0.5, 0.0706], ["C", 0.8333, 0.8333, 0.0706], ["C", 0.6667, 1.0, 0.0706], ["C", 0.8333, 0.3333, 0.0706], ["C", 0.0, 0.6667, 0.0706], ["C", 0.0, 0.1667, 0.0706], ["Si", 0.1667, 0.5, 0.1131], ["Si", 0.3333, 0.8333, 0.1131], ["Si", 0.1667, 1.0, 0.1131], ["Si", 0.3333, 0.3333, 0.1131], ["Si", 0.5, 0.6667, 0.1131], ["Si", 0.5, 0.1667, 0.1131], ["Si", 0.6667, 0.5, 0.1131], ["Si", 0.8333, 0.8333, 0.1131], ["Si", 0.6667, 1.0, 0.1131], ["Si", 0.8333, 0.3333, 0.1131], ["Si", 0.0, 0.6667, 0.1131], ["Si", 0.0, 0.1667, 0.1131], ["C", 0.1667, 0.6667, 0.1273], ["C", 0.3333, 0.0, 0.1273], ["C", 0.1667, 0.1667, 0.1273], ["C", 0.3333, 0.5, 0.1273], ["C", 0.5, 0.8333, 0.1273], ["C", 0.5, 0.3333, 0.1273], ["C", 0.6667, 0.6667, 0.1273], ["C", 0.8333, 0.0, 0.1273], ["C", 0.6667, 0.1667, 0.1273], ["C", 0.8333, 0.5, 0.1273], ["C", 0.0, 0.8333, 0.1273], ["C", 0.0, 0.3333, 0.1273], ["Si", 0.1667, 0.6667, 0.1697], ["Si", 0.3333, 0.0, 0.1697], ["Si", 0.1667, 0.1667, 0.1697], ["Si", 0.3333, 0.5, 0.1697], ["Si", 0.5, 0.8333, 0.1697], ["Si", 0.5, 0.3333, 0.1697], ["Si", 0.6667, 0.6667, 0.1697], ["Si", 0.8333, 0.0, 0.1697], ["Si", 0.6667, 0.1667, 0.1697], ["Si", 0.8333, 0.5, 0.1697], ["Si", 0.0, 0.8333, 0.1697], ["Si", 0.0, 0.3333, 0.1697], ["C", 1.0, 0.5, 0.1837], ["C", 0.1667, 0.8333, 0.1837], ["C", 0.0, 0.0, 0.1837], ["C", 0.1667, 0.3333, 0.1837], ["C", 0.3333, 0.6667, 0.1837], ["C", 0.3333, 0.1667, 0.1837], ["C", 0.5, 0.5, 0.1837], ["C", 0.6667, 0.8333, 0.1837], ["C", 0.5, 1.0, 0.1837], ["C", 0.6667, 0.3333, 0.1837], ["C", 0.8333, 0.6667, 0.1837], ["C", 0.8333, 0.1667, 0.1837], ["Si", 1.0, 0.5, 0.2262], ["Si", 0.1667, 0.8333, 0.2262], ["Si", 0.0, 0.0, 0.2262], ["Si", 0.1667, 0.3333, 0.2262], ["Si", 0.3333, 0.6667, 0.2262], ["Si", 0.3333, 0.1667, 0.2262], ["Si", 0.5, 0.5, 0.2262], ["Si", 0.6667, 0.8333, 0.2262], ["Si", 0.5, 1.0, 0.2262], ["Si", 0.6667, 0.3333, 0.2262], ["Si", 0.8333, 0.6667, 0.2262], ["Si", 0.8333, 0.1667, 0.2262], ["C", 0.1667, 0.6667, 0.2404], ["C", 0.3333, 0.0, 0.2404], ["C", 0.1667, 0.1667, 0.2404], ["C", 0.3333, 0.5, 0.2404], ["C", 0.5, 0.8333, 0.2404], ["C", 0.5, 0.3333, 0.2404], ["C", 0.6667, 0.6667, 0.2404], ["C", 0.8333, 0.0, 0.2404], ["C", 0.6667, 0.1667, 0.2404], ["C", 0.8333, 0.5, 0.2404], ["C", 0.0, 0.8333, 0.2404], ["C", 0.0, 0.3333, 0.2404], ["H", 0.1667, 0.6667, 0.2645], ["H", 0.3333, 0.0, 0.2645], ["H", 0.1667, 0.1667, 0.2645], ["H", 0.3333, 0.5, 0.2645], ["H", 0.5, 0.8333, 0.2645], ["H", 0.5, 0.3333, 0.2645], ["H", 0.6667, 0.6667, 0.2645], ["H", 0.8333, 0.0, 0.2645], ["H", 0.6667, 0.1667, 0.2645], ["H", 0.8333, 0.5, 0.2645], ["H", 0.0, 0.8333, 0.2645], ["H", 0.0, 0.3333, 0.2645], ["O", 0.7083, 0.1613, 0.6976], ["O", 0.1599, 0.816, 0.9635], ["Ta", 0.4722, 0.6559, 0.9333], ["Ta", 0.2612, 0.1976, 0.9317], ["Hf", 0.5113, 0.1364, 0.6851], ["Hf", 0.1267, 0.4691, 0.8867], ["O", 0.5815, 0.3502, 0.7652], ["Hf", 0.4647, 0.8992, 0.7344], ["O", 0.981, 0.4255, 0.8164], ["O", 0.8253, 0.4864, 0.918], ["O", 0.9145, 0.9467, 0.7114], ["Hf", 0.8054, 0.0267, 0.6855], ["O", 0.6554, 0.1656, 0.9145], ["O", 0.8184, 0.9454, 0.897], ["O", 0.6343, 0.2183, 0.8179], ["O", 0.8421, 0.1815, 0.6507], ["O", 0.245, 0.4394, 0.8494], ["O", 0.7863, 0.0019, 0.8368], ["O", 0.5149, 0.322, 0.7009], ["O", 0.1906, 0.3011, 0.96], ["Ta", 0.9853, 0.8601, 0.7373], ["O", 0.3542, 0.183, 0.9665], ["O", 0.0762, 0.2135, 0.8072], ["O", 0.6282, 0.6179, 0.7044], ["O", 0.9398, 0.7672, 0.9085], ["O", 0.6242, 0.8845, 0.7093], ["O", 0.3627, 0.9219, 0.6987], ["O", 0.3903, 0.3338, 0.9054], ["O", 0.4747, 0.8295, 0.9157], ["O", 0.3185, 0.1555, 0.6556], ["Hf", 0.6307, 0.5637, 0.7793], ["O", 0.3426, 0.6793, 0.6541], ["O", 0.0897, 0.5126, 0.7065], ["Hf", 0.8353, 0.8421, 0.9351], ["O", 0.8507, 0.686, 0.9632], ["O", 0.8088, 0.6385, 0.6527], ["Hf", 0.3166, 0.8213, 0.799], ["O", 0.6688, 0.7578, 0.7974], ["O", 0.18, 0.3298, 0.6524], ["O", 0.4985, 0.1135, 0.7372], ["O", 0.1509, 0.44, 0.77], ["O", 0.9643, 0.2484, 0.8607], ["O", 0.5308, 0.6591, 0.8611], ["Hf", 0.1542, 0.1765, 0.683], ["O", 0.9899, 0.023, 0.6544], ["Ta", 0.4646, 0.0036, 0.9183], ["O", 0.0652, 0.773, 0.7141], ["O", 0.3228, 0.2432, 0.8464], ["O", 0.4894, 0.0042, 0.9619], ["O", 0.4602, 0.0362, 0.874], ["O", 0.1595, 0.8161, 0.6519], ["O", 0.8185, 0.7081, 0.7527], ["O", 0.3062, 0.044, 0.9193], ["O", 0.4854, 0.4852, 0.8171], ["O", 0.1127, 0.7467, 0.8137], ["Hf", 0.5197, 0.6957, 0.6814], ["O", 0.986, 0.497, 0.9633], ["O", 0.7818, 0.5414, 0.8025], ["Ta", 0.6181, 0.1904, 0.7753], ["O", 0.329, 0.0365, 0.8153], ["O", 0.1436, 0.6445, 0.903], ["Hf", 0.0257, 0.6694, 0.9346], ["O", 0.3458, 0.6627, 0.8094], ["Ta", 0.8118, 0.3098, 0.9369], ["Hf", 0.3822, 0.2787, 0.7386], ["O", 0.648, 0.6583, 0.9139], ["Hf", 0.4798, 0.1873, 0.8477], ["Ta", 0.6793, 0.5001, 0.6822], ["O", 0.2927, 0.2411, 0.7816], ["O", 0.5124, 0.0212, 0.6503], ["Hf", 0.8978, 0.2125, 0.8148], ["O", 0.5899, 0.4096, 0.8659], ["O", 0.4924, 0.5258, 0.9622], ["Hf", 0.7659, 0.5842, 0.8872], ["O", 0.1028, 0.1446, 0.9028], ["O", 0.8106, 0.7299, 0.8507], ["O", 0.0729, 0.9552, 0.7768], ["O", 0.3315, 0.5267, 0.9033], ["O", 0.6742, 0.8502, 0.653], ["O", 0.9974, 0.9921, 0.9616], ["O", 0.6838, 0.3315, 0.9649], ["Ta", 0.6887, 0.7916, 0.8376], ["O", 0.5144, 0.5259, 0.6533], ["Ta", 0.9444, 0.5751, 0.8229], ["Ta", 0.1747, 0.0856, 0.808], ["O", 0.5234, 0.9765, 0.7804], ["Hf", 0.2366, 0.4945, 0.7315], ["Ta", 0.9664, 0.0774, 0.8725], ["O", 0.9852, 0.2152, 0.6993], ["Ta", 0.4161, 0.4433, 0.8655], ["O", 0.2838, 0.3603, 0.7105], ["O", 0.0499, 0.0088, 0.8439], ["O", 0.9124, 0.547, 0.8634], ["O", 0.655, 0.3282, 0.6531], ["O", 0.8019, 0.2184, 0.7731], ["O", 0.3442, 0.6619, 0.9629], ["Hf", 0.2868, 0.45, 0.8016], ["O", 0.2813, 0.7743, 0.7569], ["O", 0.0033, 0.5015, 0.652], ["O", 0.982, 0.3426, 0.915], ["O", 0.831, 0.1786, 0.9637], ["Hf", 0.1893, 0.7244, 0.6868], ["O", 0.3693, 0.6874, 0.7117], ["O", 0.4282, 0.5001, 0.7587], ["Hf", 0.9058, 0.3536, 0.6852], ["O", 0.217, 0.0999, 0.7201], ["O", 0.813, 0.4684, 0.702], ["O", 0.6617, 0.8211, 0.9613]]}, "structure_after_r2scan": {"lattice_angstrom": [[9.228, 5.328, 0.0], [-9.228, 5.328, 0.0], [0.0, 0.0, 44.515]], "sites_fractional": [["Si", 0.9998, 0.5012, 0.6155], ["Si", 0.1634, 0.8317, 0.6157], ["Si", 0.9963, 0.0039, 0.6173], ["Si", 0.1676, 0.3349, 0.6158], ["Si", 0.3313, 0.6685, 0.6157], ["Si", 0.3282, 0.1639, 0.6177], ["Si", 0.4979, 0.5025, 0.6156], ["Si", 0.6663, 0.8365, 0.6148], ["Si", 0.4991, 0.0023, 0.6148], ["Si", 0.662, 0.3313, 0.6153], ["Si", 0.8283, 0.6632, 0.6163], ["Si", 0.8335, 0.1707, 0.614], ["C", 0.1652, 0.6669, 0.6013], ["C", 0.3302, 0.9999, 0.602], ["C", 0.1645, 0.1659, 0.6022], ["C", 0.3326, 0.5024, 0.6017], ["C", 0.499, 0.8344, 0.6016], ["C", 0.4956, 0.333, 0.6026], ["C", 0.6655, 0.6686, 0.6016], ["C", 0.8318, 0.0017, 0.6015], ["C", 0.6657, 0.1686, 0.6008], ["C", 0.8311, 0.4987, 0.602], ["C", 0.9957, 0.8342, 0.6035], ["C", 0.0014, 0.3361, 0.6013], ["Si", 0.1666, 0.6664, 0.5591], ["Si", 0.3325, 0.0001, 0.5594], ["Si", 0.1663, 0.166, 0.5596], ["Si", 0.3332, 0.5004, 0.5592], ["Si", 0.4996, 0.8333, 0.5591], ["Si", 0.4986, 0.3328, 0.5596], ["Si", 0.6665, 0.667, 0.5591], ["Si", 0.8333, 0.0001, 0.559], ["Si", 0.6665, 0.1673, 0.5588], ["Si", 0.8329, 0.4995, 0.5593], ["Si", 0.999, 0.8337, 0.5599], ["Si", 0.0006, 0.3341, 0.559], ["C", 0.1667, 0.5, 0.545], ["C", 0.3333, 0.8333, 0.545], ["C", 0.1667, 1.0, 0.545], ["C", 0.3333, 0.3333, 0.545], ["C", 0.5, 0.6667, 0.545], ["C", 0.5, 0.1667, 0.545], ["C", 0.6667, 0.5, 0.545], ["C", 0.8333, 0.8333, 0.545], ["C", 0.6667, 1.0, 0.545], ["C", 0.8333, 0.3333, 0.545], ["C", 0.0, 0.6667, 0.545], ["C", 0.0, 0.1667, 0.545], ["Si", 0.1667, 0.5, 0.5025], ["Si", 0.3333, 0.8333, 0.5025], ["Si", 0.1667, 1.0, 0.5025], ["Si", 0.3333, 0.3333, 0.5025], ["Si", 0.5, 0.6667, 0.5025], ["Si", 0.5, 0.1667, 0.5025], ["Si", 0.6667, 0.5, 0.5025], ["Si", 0.8333, 0.8333, 0.5025], ["Si", 0.6667, 1.0, 0.5025], ["Si", 0.8333, 0.3333, 0.5025], ["Si", 0.0, 0.6667, 0.5025], ["Si", 0.0, 0.1667, 0.5025], ["C", 0.1667, 0.6667, 0.4883], ["C", 0.3333, 0.0, 0.4883], ["C", 0.1667, 0.1667, 0.4883], ["C", 0.3333, 0.5, 0.4883], ["C", 0.5, 0.8333, 0.4883], ["C", 0.5, 0.3333, 0.4883], ["C", 0.6667, 0.6667, 0.4883], ["C", 0.8333, 0.0, 0.4883], ["C", 0.6667, 0.1667, 0.4883], ["C", 0.8333, 0.5, 0.4883], ["C", 0.0, 0.8333, 0.4883], ["C", 0.0, 0.3333, 0.4883], ["Si", 0.1667, 0.6667, 0.4459], ["Si", 0.3333, 0.0, 0.4459], ["Si", 0.1667, 0.1667, 0.4459], ["Si", 0.3333, 0.5, 0.4459], ["Si", 0.5, 0.8333, 0.4459], ["Si", 0.5, 0.3333, 0.4459], ["Si", 0.6667, 0.6667, 0.4459], ["Si", 0.8333, 0.0, 0.4459], ["Si", 0.6667, 0.1667, 0.4459], ["Si", 0.8333, 0.5, 0.4459], ["Si", 0.0, 0.8333, 0.4459], ["Si", 0.0, 0.3333, 0.4459], ["C", 1.0, 0.5, 0.4319], ["C", 0.1667, 0.8333, 0.4319], ["C", 0.0, 0.0, 0.4319], ["C", 0.1667, 0.3333, 0.4319], ["C", 0.3333, 0.6667, 0.4319], ["C", 0.3333, 0.1667, 0.4319], ["C", 0.5, 0.5, 0.4319], ["C", 0.6667, 0.8333, 0.4319], ["C", 0.5, 1.0, 0.4319], ["C", 0.6667, 0.3333, 0.4319], ["C", 0.8333, 0.6667, 0.4319], ["C", 0.8333, 0.1667, 0.4319], ["Si", 1.0, 0.5, 0.3894], ["Si", 0.1667, 0.8333, 0.3894], ["Si", 0.0, 0.0, 0.3894], ["Si", 0.1667, 0.3333, 0.3894], ["Si", 0.3333, 0.6667, 0.3894], ["Si", 0.3333, 0.1667, 0.3894], ["Si", 0.5, 0.5, 0.3894], ["Si", 0.6667, 0.8333, 0.3894], ["Si", 0.5, 1.0, 0.3894], ["Si", 0.6667, 0.3333, 0.3894], ["Si", 0.8333, 0.6667, 0.3894], ["Si", 0.8333, 0.1667, 0.3894], ["C", 0.1667, 0.6667, 0.3752], ["C", 0.3333, 0.0, 0.3752], ["C", 0.1667, 0.1667, 0.3752], ["C", 0.3333, 0.5, 0.3752], ["C", 0.5, 0.8333, 0.3752], ["C", 0.5, 0.3333, 0.3752], ["C", 0.6667, 0.6667, 0.3752], ["C", 0.8333, 0.0, 0.3752], ["C", 0.6667, 0.1667, 0.3752], ["C", 0.8333, 0.5, 0.3752], ["C", 0.0, 0.8333, 0.3752], ["C", 0.0, 0.3333, 0.3752], ["H", 0.1667, 0.6667, 0.3512], ["H", 0.3333, 0.0, 0.3512], ["H", 0.1667, 0.1667, 0.3512], ["H", 0.3333, 0.5, 0.3512], ["H", 0.5, 0.8333, 0.3512], ["H", 0.5, 0.3333, 0.3512], ["H", 0.6667, 0.6667, 0.3512], ["H", 0.8333, 0.0, 0.3512], ["H", 0.6667, 0.1667, 0.3512], ["H", 0.8333, 0.5, 0.3512], ["H", 0.0, 0.8333, 0.3512], ["H", 0.0, 0.3333, 0.3512], ["Si", 0.0, 0.497, 0.0003], ["Si", 0.1679, 0.8295, 0.9998], ["Si", 0.0074, 0.9996, 0.0002], ["Si", 0.1696, 0.3256, 0.9975], ["Si", 0.3347, 0.6633, 0.9999], ["Si", 0.3383, 0.169, 0.0021], ["Si", 0.5012, 0.503, 0.9991], ["Si", 0.6698, 0.8335, 0.9988], ["Si", 0.4992, 0.0008, 0.9993], ["Si", 0.6688, 0.333, 0.0015], ["Si", 0.8381, 0.6707, 0.9997], ["Si", 0.8339, 0.166, 0.0006], ["C", 0.1684, 0.6635, 0.0138], ["C", 0.3335, 0.9983, 0.014], ["C", 0.1691, 0.1649, 0.0149], ["C", 0.3321, 0.4959, 0.0134], ["C", 0.5025, 0.8336, 0.0127], ["C", 0.5042, 0.3375, 0.0142], ["C", 0.6695, 0.668, 0.0134], ["C", 0.8369, 0.9993, 0.0127], ["C", 0.6668, 0.1644, 0.0147], ["C", 0.8359, 0.5022, 0.0141], ["C", 0.0037, 0.8334, 0.0145], ["C", 0.0038, 0.3315, 0.013], ["Si", 0.1668, 0.6657, 0.0564], ["Si", 0.3329, 0.9992, 0.0565], ["Si", 0.1667, 0.1664, 0.0568], ["Si", 0.3324, 0.4985, 0.056], ["Si", 0.5007, 0.8335, 0.0559], ["Si", 0.5009, 0.3348, 0.0566], ["Si", 0.667, 0.6668, 0.0561], ["Si", 0.8337, 0.9995, 0.0561], ["Si", 0.6663, 0.1657, 0.0567], ["Si", 0.8338, 0.5009, 0.0565], ["Si", 0.0008, 0.8335, 0.0566], ["Si", 0.0014, 0.3333, 0.056], ["C", 0.1667, 0.5, 0.0706], ["C", 0.3333, 0.8333, 0.0706], ["C", 0.1667, 1.0, 0.0706], ["C", 0.3333, 0.3333, 0.0706], ["C", 0.5, 0.6667, 0.0706], ["C", 0.5, 0.1667, 0.0706], ["C", 0.6667, 0.5, 0.0706], ["C", 0.8333, 0.8333, 0.0706], ["C", 0.6667, 1.0, 0.0706], ["C", 0.8333, 0.3333, 0.0706], ["C", 0.0, 0.6667, 0.0706], ["C", 0.0, 0.1667, 0.0706], ["Si", 0.1667, 0.5, 0.1131], ["Si", 0.3333, 0.8333, 0.1131], ["Si", 0.1667, 1.0, 0.1131], ["Si", 0.3333, 0.3333, 0.1131], ["Si", 0.5, 0.6667, 0.1131], ["Si", 0.5, 0.1667, 0.1131], ["Si", 0.6667, 0.5, 0.1131], ["Si", 0.8333, 0.8333, 0.1131], ["Si", 0.6667, 1.0, 0.1131], ["Si", 0.8333, 0.3333, 0.1131], ["Si", 0.0, 0.6667, 0.1131], ["Si", 0.0, 0.1667, 0.1131], ["C", 0.1667, 0.6667, 0.1273], ["C", 0.3333, 0.0, 0.1273], ["C", 0.1667, 0.1667, 0.1273], ["C", 0.3333, 0.5, 0.1273], ["C", 0.5, 0.8333, 0.1273], ["C", 0.5, 0.3333, 0.1273], ["C", 0.6667, 0.6667, 0.1273], ["C", 0.8333, 0.0, 0.1273], ["C", 0.6667, 0.1667, 0.1273], ["C", 0.8333, 0.5, 0.1273], ["C", 0.0, 0.8333, 0.1273], ["C", 0.0, 0.3333, 0.1273], ["Si", 0.1667, 0.6667, 0.1697], ["Si", 0.3333, 0.0, 0.1697], ["Si", 0.1667, 0.1667, 0.1697], ["Si", 0.3333, 0.5, 0.1697], ["Si", 0.5, 0.8333, 0.1697], ["Si", 0.5, 0.3333, 0.1697], ["Si", 0.6667, 0.6667, 0.1697], ["Si", 0.8333, 0.0, 0.1697], ["Si", 0.6667, 0.1667, 0.1697], ["Si", 0.8333, 0.5, 0.1697], ["Si", 0.0, 0.8333, 0.1697], ["Si", 0.0, 0.3333, 0.1697], ["C", 1.0, 0.5, 0.1837], ["C", 0.1667, 0.8333, 0.1837], ["C", 0.0, 0.0, 0.1837], ["C", 0.1667, 0.3333, 0.1837], ["C", 0.3333, 0.6667, 0.1837], ["C", 0.3333, 0.1667, 0.1837], ["C", 0.5, 0.5, 0.1837], ["C", 0.6667, 0.8333, 0.1837], ["C", 0.5, 1.0, 0.1837], ["C", 0.6667, 0.3333, 0.1837], ["C", 0.8333, 0.6667, 0.1837], ["C", 0.8333, 0.1667, 0.1837], ["Si", 1.0, 0.5, 0.2262], ["Si", 0.1667, 0.8333, 0.2262], ["Si", 0.0, 0.0, 0.2262], ["Si", 0.1667, 0.3333, 0.2262], ["Si", 0.3333, 0.6667, 0.2262], ["Si", 0.3333, 0.1667, 0.2262], ["Si", 0.5, 0.5, 0.2262], ["Si", 0.6667, 0.8333, 0.2262], ["Si", 0.5, 1.0, 0.2262], ["Si", 0.6667, 0.3333, 0.2262], ["Si", 0.8333, 0.6667, 0.2262], ["Si", 0.8333, 0.1667, 0.2262], ["C", 0.1667, 0.6667, 0.2404], ["C", 0.3333, 0.0, 0.2404], ["C", 0.1667, 0.1667, 0.2404], ["C", 0.3333, 0.5, 0.2404], ["C", 0.5, 0.8333, 0.2404], ["C", 0.5, 0.3333, 0.2404], ["C", 0.6667, 0.6667, 0.2404], ["C", 0.8333, 0.0, 0.2404], ["C", 0.6667, 0.1667, 0.2404], ["C", 0.8333, 0.5, 0.2404], ["C", 0.0, 0.8333, 0.2404], ["C", 0.0, 0.3333, 0.2404], ["H", 0.1667, 0.6667, 0.2645], ["H", 0.3333, 0.0, 0.2645], ["H", 0.1667, 0.1667, 0.2645], ["H", 0.3333, 0.5, 0.2645], ["H", 0.5, 0.8333, 0.2645], ["H", 0.5, 0.3333, 0.2645], ["H", 0.6667, 0.6667, 0.2645], ["H", 0.8333, 0.0, 0.2645], ["H", 0.6667, 0.1667, 0.2645], ["H", 0.8333, 0.5, 0.2645], ["H", 0.0, 0.8333, 0.2645], ["H", 0.0, 0.3333, 0.2645], ["O", 0.7037, 0.1583, 0.6964], ["O", 0.1589, 0.8067, 0.9633], ["Ta", 0.4851, 0.6639, 0.9351], ["Ta", 0.2136, 0.1617, 0.9351], ["Hf", 0.4974, 0.1259, 0.6855], ["Hf", 0.0515, 0.4514, 0.876], ["O", 0.5547, 0.3296, 0.7645], ["Hf", 0.4516, 0.8805, 0.7335], ["O", 0.9694, 0.4226, 0.8239], ["O", 0.8163, 0.4825, 0.9207], ["O", 0.8956, 0.9306, 0.7126], ["Hf", 0.7949, 0.0197, 0.6852], ["O", 0.642, 0.162, 0.9151], ["O", 0.788, 0.8951, 0.882], ["O", 0.599, 0.2004, 0.8178], ["O", 0.8396, 0.1783, 0.6505], ["O", 0.2249, 0.432, 0.8528], ["O", 0.7898, 0.9958, 0.8298], ["O", 0.5065, 0.3155, 0.7012], ["O", 0.1729, 0.2935, 0.961], ["Ta", 0.9591, 0.8352, 0.7374], ["O", 0.3454, 0.1855, 0.9659], ["O", 0.0731, 0.204, 0.811], ["O", 0.6167, 0.6082, 0.7041], ["O", 0.9412, 0.7561, 0.9071], ["O", 0.6123, 0.877, 0.7092], ["O", 0.347, 0.9083, 0.6992], ["O", 0.3062, 0.2861, 0.9029], ["O", 0.474, 0.8327, 0.9165], ["O", 0.3181, 0.1553, 0.6551], ["Hf", 0.6088, 0.5428, 0.7812], ["O", 0.3362, 0.6746, 0.6531], ["O", 0.0767, 0.5019, 0.7084], ["Hf", 0.8549, 0.8474, 0.9332], ["O", 0.8577, 0.6967, 0.9627], ["O", 0.8038, 0.6353, 0.6529], ["Hf", 0.2968, 0.7932, 0.7987], ["O", 0.6661, 0.7363, 0.8004], ["O", 0.1772, 0.3337, 0.6521], ["O", 0.5022, 0.0971, 0.7354], ["O", 0.1244, 0.41, 0.773], ["O", 0.9365, 0.2215, 0.8606], ["O", 0.5458, 0.6456, 0.8594], ["Hf", 0.151, 0.1818, 0.6818], ["O", 0.9886, 0.0222, 0.6546], ["Ta", 0.4514, 0.9972, 0.9198], ["O", 0.0534, 0.7612, 0.7147], ["O", 0.2936, 0.2225, 0.8457], ["O", 0.4862, 0.0047, 0.9627], ["O", 0.4399, 0.0279, 0.8756], ["O", 0.1552, 0.8136, 0.652], ["O", 0.7948, 0.6834, 0.7533], ["O", 0.2836, 0.0259, 0.9215], ["O", 0.4665, 0.4593, 0.8179], ["O", 0.0884, 0.7219, 0.8114], ["Hf", 0.5086, 0.685, 0.6803], ["O", 0.9845, 0.4894, 0.963], ["O", 0.7621, 0.5013, 0.7998], ["Ta", 0.5959, 0.1743, 0.7754], ["O", 0.3049, 0.0131, 0.8156], ["O", 0.136, 0.6254, 0.9015], ["Hf", 0.0297, 0.6598, 0.934], ["O", 0.324, 0.6397, 0.8117], ["Ta", 0.8017, 0.3002, 0.9376], ["Hf", 0.3675, 0.2837, 0.7371], ["O", 0.6658, 0.6682, 0.9157], ["Hf", 0.4537, 0.1741, 0.8491], ["Ta", 0.6718, 0.493, 0.6816], ["O", 0.2729, 0.2234, 0.78], ["O", 0.5056, 0.0143, 0.6509], ["Hf", 0.8932, 0.2076, 0.8135], ["O", 0.5598, 0.3887, 0.8717], ["O", 0.4979, 0.5264, 0.9626], ["Hf", 0.7507, 0.5678, 0.8902], ["O", 0.028, 0.0638, 0.9083], ["O", 0.8141, 0.6805, 0.847], ["O", 0.0561, 0.9396, 0.7749], ["O", 0.381, 0.5392, 0.9038], ["O", 0.6681, 0.8438, 0.653], ["O", 0.0192, 0.9981, 0.9625], ["O", 0.6771, 0.326, 0.9654], ["Ta", 0.7097, 0.7829, 0.8402], ["O", 0.5077, 0.5189, 0.6527], ["Ta", 0.9146, 0.5711, 0.8254], ["Ta", 0.1623, 0.0684, 0.8067], ["O", 0.4927, 0.9573, 0.7803], ["Hf", 0.2236, 0.5022, 0.7361], ["Ta", 0.9559, 0.0575, 0.8692], ["O", 0.9752, 0.204, 0.699], ["Ta", 0.392, 0.4304, 0.8691], ["O", 0.2677, 0.3681, 0.7118], ["O", 0.0286, 0.9756, 0.8417], ["O", 0.8948, 0.5123, 0.8669], ["O", 0.6497, 0.325, 0.6529], ["O", 0.783, 0.2082, 0.7749], ["O", 0.3455, 0.6611, 0.963], ["Hf", 0.2687, 0.4256, 0.804], ["O", 0.2719, 0.7252, 0.757], ["O", 0.0043, 0.5031, 0.6527], ["O", 0.958, 0.3344, 0.911], ["O", 0.8293, 0.1744, 0.9637], ["Hf", 0.1759, 0.7101, 0.6856], ["O", 0.3573, 0.6771, 0.7094], ["O", 0.4113, 0.4958, 0.7611], ["Hf", 0.8987, 0.346, 0.685], ["O", 0.221, 0.1065, 0.7172], ["O", 0.8053, 0.4624, 0.7016], ["O", 0.677, 0.8294, 0.9606]]}, "definitions": "The barrier for holes is the channel's valence edge less the insulator's, and that for electrons is the insulator's conduction edge less the channel's. By our own rule, the glass's valence edge passes over one filled level for every 20 anions, which in oxides usually puts it 0.2 to 0.7 eV under the highest, and with nitrogen can put it further. Its conduction edge passes over up to as many empty levels that are spread over fewer than ten atoms.", "run_times": ["r²SCAN and HSE06 on the channel's crystal (8 atoms): 8 s on 16 vCPUs (Intel Xeon).", "melt, quench and vibrations of the glass with PET-MAD, 6 runs (96 atoms): 2,324 to 2,488 s each on 4 vCPUs (AMD EPYC).", "r²SCAN relaxation of the glass in the DFT code, 6 runs (96 atoms): 133 to 468 s each on 16 vCPUs (AMD EPYC, Intel Xeon).", "levels of the glass in the DFT code, once with HSE06 and twice with dielectric-dependent PBE0, 6 runs (96 atoms): 323 to 641 s each on 16 vCPUs (AMD EPYC, Intel Xeon).", "melt and quench of the insulator on the channel with PET-MAD, 10 runs (276 atoms): 741 to 1,582 s each on 16 vCPUs (AMD EPYC, Intel Xeon).", "r²SCAN relaxation of the stack in the DFT code, 10 runs (372 atoms): 220 to 579 s each on 16 vCPUs (AMD EPYC, Intel Xeon)."]}